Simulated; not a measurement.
{"formula": "Rb3TlTh2S6", "space_group": "C2/m", "property": "spin–orbit splittings at the band edges", "method": {"name": "r²SCAN with spin–orbit coupling", "program": "dft", "known_error": "In our tests on 11 semiconductors with no atom heavier than tellurium, r²SCAN's split-off energies were typically 5% under the measured ones (in Carrier and Wei, arXiv:cond-mat/0403409), while its gaps are usually too narrow, and its spin splittings have had only one test against measurement (Sakano et al., arXiv:1205.3005)."}, "notes": ["The bands, and so the gap, were made self-consistent with spin–orbit coupling, with no atom moved.", "The crystal has an inversion, which with time reversal keeps every level twofold, so no band's spins are split.", "Coordinates of k are in the reciprocal axes of the conventional cell.", "The remaining notes are on the crystal's structure and ground state.", "The gap in r²SCAN+rVV10 is typically 20 to 30% too narrow, by our tests."], "values": {"r²SCAN_gap_without_the_coupling_eV": 1.87, "r²SCAN_gap_with_the_coupling_eV": 1.86, "valence_top_at": "zone-boundary point k = (0, 0, 0.5)", "conduction_bottom_at": "zone-boundary point k = (1, 0, 0)", "valence_spin_splitting_meV": 0, "valence_spin_splitting_coefficient_α_eV_Å": 0, "conduction_spin_splitting_meV": 0, "conduction_spin_splitting_coefficient_α_eV_Å": 0}, "structure": {"cell": {"a": 19.424, "b": 4.252, "c": 9.165, "beta": 104.87}, "sites": [["Rb", "2a", 0, 0, 0], ["Rb", "4i", 0.3491, 0, 0.6647], ["Tl", "2c", 0, 0, 0.5], ["Th", "4i", 0.3332, 0, 0.1702], ["S", "4i", 0.1753, 0, 0.6361], ["S", "4i", 0.1791, 0, 0.0488], ["S", "4i", 0.4728, 0, 0.2393]], "relaxed_in": "r²SCAN+rVV10", "starting_structure": "a calculated one from the Alexandria database"}, "ground_state": {"method": "r²SCAN+rVV10", "program": "dft", "energy_above_hull_meV_per_atom": 31, "magnetic_order": "none"}, "notes_on_the_results": {"notes": ["Without the coupling, neither edge is a threefold level that lies clear of the other bands, so no split-off energy is given."]}, "run_times": {"this_property": ["r²SCAN single point, 2 runs (12 atoms): 11 s (24 k-points) and 25 s (108 k-points) on 4 vCPUs (Intel Xeon).", "r²SCAN single point with band energies (12 atoms, 24 k-points, bands at 66 k-points): 10 s on 16 vCPUs (Intel Xeon).", "r²SCAN single point with band energies, 2 runs (12 atoms, 24 k-points): 13 s (bands at 11 k-points) and 16 s (bands at 10 k-points) on 4 vCPUs (Intel Xeon).", "r²SCAN+SOC single point with band energies (12 atoms, 24 k-points, with a search for the band edges over many further k-points): 19 s on 16 vCPUs (Intel Xeon).", "Together these used 12 vCPU-minutes."]}}